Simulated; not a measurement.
{"formula": "MoNiIr", "space_group": "Imm2", "property": "electric field gradients and quadrupole couplings", "method": {"name": "r²SCAN", "program": "our DFT code", "known_error": "These runs use's own PAW data, which differ from the ground state's."}, "notes": ["The gradients are for atoms at rest. Vzz is the tensor's principal value of largest size. A coupling is the size of eQVzz/h, for the isotope's tabulated quadrupole moment Q (Stone, IAEA, INDC(NDS)-0833, 2021).", "Spin–orbit coupling is left out, which can move the gradients at and beside Ir. In our tests it moved some heavy elements' by next to nothing, and Bi's in Bi₂Se₃ by over half."], "caution": "Some of these results are doubtful; see the notes after them.", "values": {"sites": {"Mo": {"Vzz_1e21_V_per_m2": 1.29, "asymmetry": 0.08, "isotope": "95Mo", "quadrupole_coupling_size_MHz": 0.688, "highest_NQR_line_MHz": 0.206}, "Ni": {"Vzz_1e21_V_per_m2": 1.03, "asymmetry": 0.63, "isotope": "61Ni", "quadrupole_coupling_size_MHz": 4.04, "highest_NQR_line_MHz": 2.15}, "Ir": {"Vzz_1e21_V_per_m2": 9.86, "asymmetry": 0.47, "Vzz_axis": "along b", "isotope": "191Ir", "quadrupole_coupling_size_MHz": 195, "highest_NQR_line_MHz": 101}}}, "structure": {"cell": {"a": 2.708, "b": 3.738, "c": 7.957}, "sites": [["Mo", "2a", 0, 0, 0], ["Ni", "2a", 0, 0, 0.3339], ["Ir", "2a", 0, 0, 0.6701]], "relaxed_in": "r²SCAN", "starting_structure": "a calculated one from the Alexandria database"}, "ground_state": {"method": "r²SCAN", "program": "our DFT code", "energy_above_hull_meV_per_atom": 37, "magnetic_order": "none"}, "notes_on_the_results": {"notes": ["By Löwdin's projections in our DFT code, Ir's d orbitals hold 7.91 electrons, and dxy + dx²−y² − (dxz + dyz)/2 − dz² is +0.02, with z along the axis of Vzz. These counts move charge from anions to cations, so they compare only between sites with like neighbours, and to about 0.03 electron. A positive imbalance makes Vzz more positive, but uneven p orbitals, which aren't counted, often outweigh it.", "The gradient at Ir is less sure than the known error says.", "The gradient at Ni is less sure than the known error says. In our repeats of gradients over 0.3 × 10²¹ V/m² that passed our other checks, our DFT code's and VASP's sizes differed by over a quarter at 17 of 48 sites of Ni, against 4% of the sites of most other elements.", "At Mo and Ni, a coarser mesh of k-points may change the gradient by up to a quarter, or by 0.04 × 10²¹ V/m² where it is small."]}, "run_times": {"this_property": ["Our DFT code, r²SCAN single point with electric field gradients (3 atoms, 24,696 k-points): 4.0 min on 4 vCPUs (Intel Xeon).", "Our DFT code, r²SCAN single point with electric field gradients on a coarser k-mesh as a check (3 atoms, 10,240 k-points): 1.7 min on 4 vCPUs (Intel Xeon).", "Our DFT code, r²SCAN single point (3 atoms, 5,184 k-points): 29 s on 4 vCPUs (AMD EPYC).", "Together these used 25 vCPU-minutes."]}}